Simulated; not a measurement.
{"material": "amorphous Al₇₃Si₁₆Zr₁₁ oxide", "nominal_atomic_percent": {"Al": 27.7, "O": 62.05, "Si": 6.07, "Zr": 4.17}, "how_its_cells_were_made": "The learned potential PET-MAD-S 1.6 cooled 6 melts of about 101 atoms (starting temperature 3200 to 3500 K) at 70 to 76 K/ps, with its pressure corrected to DFT's, to 45% of their starting temperature, and then to 300 K in a few ps. VASP, in r²SCAN+rVV10 without spin, then relaxed each glass's atoms and volume at 0 K. Springs kept the hot anions from pairing. So fast a quench leaves more disorder than a real glass has, and the composition may really crystallise or unmix.", "cell": "Number 2 of 6. One cell's values scatter about the glass's.", "atoms_in_the_cell": {"Al": 28, "O": 62, "Si": 6, "Zr": 4}, "structure": {"method": "A learned potential's quench, last relaxed in r²SCAN+rVV10 by our DFT code.", "cubic_cell_side_angstrom": 10.446, "positions_angstrom": {"Al": [[3.1, 3.34, 7.7], [1.86, 5.41, 4.93], [7.26, 9.88, 1.96], [2.04, 0.72, 6.34], [6.07, 3.13, 8.48], [5.92, 1.32, 0.43], [5.71, 4.29, 2.54], [9.48, 6.77, 5.92], [9.34, 1.38, 1.01], [1.63, 0.64, 2.59], [6.23, 8.44, 10.22], [9.04, 4.11, 9.47], [0.73, 5.69, 7.88], [8.8, 4.34, 1.71], [3.26, 2.75, 4.36], [3.87, 3.04, 0.17], [1.61, 8.52, 4.72], [7.18, 9.29, 4.97], [9.23, 8.27, 1.03], [1.0, 3.32, 2.75], [4.93, 4.64, 5.43], [7.17, 6.82, 4.51], [2.66, 8.55, 7.85], [1.7, 4.63, 10.17], [9.64, 9.09, 3.72], [8.59, 4.09, 4.22], [4.37, 6.9, 4.12], [6.67, 0.25, 7.79]], "O": [[10.12, 0.95, 9.91], [3.31, 8.34, 4.32], [7.12, 4.26, 9.38], [1.76, 3.79, 4.35], [2.29, 7.2, 1.06], [2.33, 1.72, 7.77], [3.6, 10.24, 2.63], [0.95, 9.79, 3.65], [1.27, 7.48, 8.22], [8.73, 2.79, 5.29], [10.23, 7.25, 2.0], [9.18, 9.79, 2.07], [10.37, 8.04, 5.06], [1.71, 10.4, 0.97], [4.78, 3.53, 3.88], [7.57, 1.07, 1.2], [7.47, 4.01, 2.81], [6.55, 6.8, 9.36], [5.36, 2.95, 1.17], [3.78, 3.41, 6.12], [6.36, 1.47, 9.08], [8.8, 10.13, 5.04], [2.15, 4.7, 8.27], [4.41, 3.35, 8.89], [2.12, 9.38, 6.36], [6.66, 2.89, 6.88], [6.37, 10.17, 3.51], [3.44, 5.04, 0.2], [2.07, 2.91, 10.37], [4.17, 7.82, 7.57], [5.8, 5.51, 1.09], [6.08, 10.2, 6.17], [9.47, 6.74, 7.73], [5.84, 5.51, 6.72], [7.48, 8.31, 1.0], [3.99, 1.19, 0.06], [0.1, 5.07, 9.47], [2.64, 9.69, 9.17], [6.56, 9.17, 8.64], [0.14, 1.75, 2.27], [5.9, 5.67, 4.06], [3.54, 5.82, 5.25], [5.66, 8.02, 4.78], [8.39, 5.59, 0.52], [8.02, 8.16, 3.66], [9.88, 9.37, 7.48], [8.49, 5.67, 4.94], [4.02, 6.21, 2.56], [8.34, 0.97, 7.21], [9.9, 4.22, 3.07], [9.15, 3.14, 0.5], [9.81, 8.37, 9.89], [2.5, 2.21, 2.76], [3.23, 1.05, 5.08], [7.7, 7.76, 6.1], [1.54, 6.6, 3.67], [4.57, 7.77, 0.3], [5.71, 9.96, 0.75], [9.14, 3.43, 7.87], [0.35, 1.01, 6.12], [1.23, 4.9, 1.55], [0.6, 5.69, 6.12]], "Si": [[10.15, 8.08, 8.4], [9.54, 0.11, 6.43], [3.85, 6.43, 0.99], [8.26, 2.64, 6.79], [6.88, 5.57, 10.36], [1.2, 6.49, 2.08]], "Zr": [[3.59, 9.69, 0.68], [6.02, 7.34, 7.35], [1.56, 1.02, 9.67], [4.52, 9.97, 4.39]]}}, "density": {"method": "The volume that VASP's r²SCAN+rVV10 gave after the learned potential's quench.", "known_error": "It was 4% from the measured density (root mean square) in 45 oxide glasses and dense films.", "g_per_cm3": 3.32}, "thermal_conductivity": {"method": "Calculated by the harmonic theory of Allen and Feldman, in r²SCAN+rVV10 without spin, by our plane-wave PAW DFT code. That relaxed the cell's atoms again at its volume, to 0.003 eV/Å, and found its force constants by perturbation theory, at 500 eV and Γ. They were interpolated to 4×4×4 wavevectors, with the long-ranged forces of the Born charges. A mode's diffusivity sums its couplings to the others by the heat flux, and we gave that sum's delta function a Gaussian's standard deviation of 1.5 meV, which is four spacings of the lower half of the modes. The modes have Bose–Einstein statistics, and the structure is frozen at every temperature. Anharmonicity, the long free paths of sound waves, any electrons' heat and a film's interfaces are left out.", "known_error": "It usually reads low, and it failed its check on films. For about 55 bulk oxide glasses at room temperature, it gave a median 0.8 of the measured value, and 0.65 to 1.1 for eight in ten. About a quarter of those were measured as diffusivities, which we multiplied by our own heat capacities. For 19 oxide and nitride films the median was 0.8 too, but that range was 0.5 to 1.6, and it predicted the changes between one laboratory's films no better than assuming none. In–Zn and In–Ga–Zn oxides read 0.45 to 0.75, and no oxide of Hf or Zr could be checked. Other temperatures are nearly unchecked, and the cold values can be much lower still, as Si₃N₄'s was at 100 K.", "at_300_k_w_per_m_k": 1.22, "along_x_y_and_z_at_300_k_w_per_m_k": [1.25, 1.15, 1.27], "by_temperature_w_per_m_k": {"100 K": 0.485, "150 K": 0.751, "200 K": 0.956, "250 K": 1.11, "300 K": 1.22, "400 K": 1.37, "500 K": 1.45, "600 K": 1.51}}, "dielectric_response": {"method": "Perturbation theory in r²SCAN+rVV10 by our DFT code, on a shifted 2×2×2 mesh, with the ions' part from the harmonic modes at Γ. One soft mode can dominate that part in a cell.", "known_error": "These weren't themselves checked against measurements. In 356 oxide cells both constants were a median 2% above those of a method in VASP, whose static constant erred by about 25% against measured oxides. That one was 1.6 to 1.8 times too high for five of nine films with much La or Zr, and only 0.4 to 0.6 of the four highest measured constants, those of Nb₂O₅, SrTa₂O₆, LaLuO₃ and a bismuth borate.", "electronic_dielectric_constant": 2.9, "static_dielectric_constant": 9.82, "mean_born_charges_e": {"Al": 2.82, "O": -1.88, "Si": 3.29, "Zr": 4.42}}, "run_times": ["r²SCAN+rVV10 relaxation, perturbation theory with a field and Allen–Feldman sums in our DFT code (100 atoms): 330 s on 16 vCPUs (AMD EPYC)."]}